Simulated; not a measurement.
{"formula": "Li4AlRhO6", "space_group": "C2", "property": "relaxed structure and formation energy", "method": {"name": "r²SCAN", "program": "dft", "known_error": "On oxides and halides in our tests, it missed measured formation enthalpies by 0.07 eV per atom and volumes by 1% on average. Its competing phases and elements may have used any of our builds. Put on one zero, their energies agreed within 0.13 meV per atom in nine of ten, but about one magnetic run in fifty ended in another state."}, "notes": ["A learned potential took the relaxation's first steps, and DFT finished it. No distortion of lower symmetry was looked for, except any that an order of spins or orbitals brings, so the crystal may be unstable against one.", "The hull is built from a list of measured and predicted phases of these elements, in the same method. Most of those were relaxed by a learned potential and then loosely by DFT, which in a few left the potential's cell as it was.", "In our tests the cohesive energies of 22 transition metals missed by 0.4 eV per atom on average, and a compound carries its elements' errors in proportion.", "A label such as Li1 counts that element's sites, in the structure's order.", "The formation energy is relative to bcc Li, fcc Al, fcc Rh and O₂ molecules.", "Our list of phases has no other structure of this formula, so none was compared.", "Without a U, r²SCAN can turn an insulating oxide or halide with moments into a metal.", "The calculation leaves out spin–orbit coupling, which is strong on Rh, and can change or remove the moments, and with them the order and any gap.", "r²SCAN can give a metal moments that are too large, or that the real one lacks, and can choose the wrong order."], "caution": "Some of these results are doubtful; see the notes after them.", "values": {"formation_energy_eV_per_atom": -2.054, "energy_above_hull_meV_per_atom": 11, "cohesive_energy_eV_per_atom": 4.75, "band_gap_eV": 0.0, "states_at_fermi_level_per_eV_per_atom": 0.19, "unenhanced_sommerfeld_coefficient_mJ_per_K2_per_mol_of_atoms": 0.44, "density_g_per_cm3": 4.14, "volume_Å3_per_atom": 8.48, "magnetic_order": "ferromagnetic", "kind_of_order_is_decided_in_this_method": true, "net_moment_μB_per_formula_unit": 2.0, "dimensions_of_bonding": 3, "is_polar": true, "nearest_neighbours_Å": {"Al–O": 1.91, "Rh–O": 1.95, "Li–O": 2.02}, "neighbours": {"Li1, Li2 and Li3": "6 O at 2.02 to 2.19 Å [LiO₆ octahedron, angles 81 to 99°]", "Li4": "6 O (4 at 2.07 and 2 at 2.08 Å) [LiO₆ octahedron, angles 83 to 96°]", "Al": "6 O at 1.91 Å [AlO₆ octahedron, angles 85 to 92°]", "Rh": "6 O (2 at 1.95, 2 at 1.96 and 2 at 1.97 Å) [RhO₆ octahedron, angles 82 to 93°]", "O1, O2 and O3": "1 Al at 1.91 Å, 1 Rh at 1.95 to 1.97 Å and 4 Li at 2.02 to 2.19 Å"}, "shortest_distances_of_other_pairs_Å": {"Li–Li": 2.76, "Li–Rh": 2.87, "Li–Al": 2.87, "Al–Rh": 2.87}, "lowest_mixture_of_other_formulas": [{"formula": "Li3RhO4", "space_group": "C2/m", "share_of_atoms": 0.667, "formation_energy_eV_per_atom": -1.613, "structure_is_from": "OQMD"}, {"formula": "LiAlO2", "space_group": "R-3m", "share_of_atoms": 0.333, "formation_energy_eV_per_atom": -2.968, "structure_is_from": "the Materials Project"}], "energy_above_that_mixture_meV_per_atom": 11}, "structure": {"cell": {"a": 4.988, "b": 8.622, "c": 5.026, "beta": 109.63}, "sites": [["Li", "2a", 0, 0, 0], ["Li", "2a", 0, 0.3196, 0], ["Li", "2a", 0, 0.6646, 0], ["Li", "2b", 0, 0.1612, 0.5], ["Al", "2b", 0, 0.4942, 0.5], ["Rh", "2b", 0, 0.8285, 0.5], ["O", "4c", 0.2214, 0.6566, 0.7286], ["O", "4c", 0.24, 0.4852, 0.2745], ["O", "4c", 0.2475, 0.3405, 0.7266]], "relaxed_in": "r²SCAN", "before_relaxation": {"source": "a calculated one from the Open Quantum Materials Database", "space_group": "C2", "cell": {"a": 5.011, "b": 8.666, "c": 5.031, "beta": 109.65}, "sites": [["Li", "2a", 0, 0, 0], ["Li", "2a", 0, 0.3187, 0], ["Li", "2a", 0, 0.6621, 0], ["Li", "2b", 0, 0.1603, 0.5], ["Al", "2b", 0, 0.4936, 0.5], ["Rh", "2b", 0, 0.8276, 0.5], ["O", "4c", 0.2249, 0.655, 0.7303], ["O", "4c", 0.2393, 0.4865, 0.2724], ["O", "4c", 0.2454, 0.3389, 0.7291]]}}, "notes_on_the_results": {"notes": ["The states at the Fermi level are averaged over about 0.1 eV. Its bands overlap so little that this average may be what gives it most of them, so they and the Sommerfeld coefficient are only rough.", "Through their 6 O, Li1 to Li3 each share edges with 8 Li, 2 Al and 2 Rh, and corners with 2 Li (Li–O–Li 171 to 172°), 2 Al and 2 Rh. Through its 6 O, Li4 shares edges with 6 Li, 3 Al and 3 Rh, and corners with 6 Li (Li–O–Li 171 to 172°). Through its 6 O, Al shares edges with 9 Li and 3 Rh, and corners with 6 Li. Through its 6 O, Rh shares edges with 9 Li and 3 Al, and corners with 6 Li.", "The relaxed crystal is itself among the listed phases, one from OQMD.", "It has no gap, as the valence and conduction bands overlap, by at least 0.07 eV."]}, "run_times": {"relaxation_and_ground_state": ["The learned potential PET-MAD, first guess at the structure, which DFT may not use (12 atoms): 13 s on 4 vCPUs (AMD EPYC).", "r²SCAN single point, 6 runs (12 atoms): from 10 s (192 k-points, light settings) to 33 s (240 k-points, spin-polarised, light settings) on 4 vCPUs, summing to 1.7 min.", "r²SCAN single point, 10 runs (spin-polarised): from 7 s (24 atoms, 96 k-points, light settings) to 3.7 min (48 atoms, 288 k-points) on 16 vCPUs (AMD EPYC), summing to 6.8 min.", "r²SCAN relaxation, 2 runs (spin-polarised): 24 s (12 atoms, 448 k-points, 6 steps) and 4.7 min (48 atoms, 112 k-points, 11 steps) on 16 vCPUs (AMD EPYC).", "r²SCAN single point with band energies, 4 runs (12 atoms, 1,152 k-points, spin-polarised): from 29 s (bands at 33 k-points) to 52 s (bands at 20 k-points) on 16 vCPUs (AMD EPYC), summing to 2.6 min.", "Together these used 4.0 vCPU-hours."]}}